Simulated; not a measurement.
{"formula": "Y2Co3P4", "space_group": "P-4m2", "property": "relaxed structure and formation energy", "method": {"name": "r²SCAN", "program": "dft", "known_error": "On magnetic metals in our tests, it missed measured formation enthalpies by 0.08 eV per atom and volumes by 2% on average. Its competing phases and elements may have used any of our builds. Put on one zero, their energies agreed within 0.13 meV per atom in nine of ten, but about one magnetic run in fifty ended in another state."}, "notes": ["A learned potential took the relaxation's first steps, and DFT finished it. No distortion of lower symmetry was looked for, except any that an order of spins or orbitals brings, so the crystal may be unstable against one.", "The hull is built from a list of measured and predicted phases of these elements, in the same method. Most of those were relaxed by a learned potential and then loosely by DFT, which in a few left the potential's cell as it was.", "In our tests the cohesive energies of 22 transition metals missed by 0.4 eV per atom on average, and a compound carries its elements' errors in proportion.", "The states at the Fermi level are averaged over about 0.1 eV.", "A label such as Co1 counts that element's sites, in the structure's order.", "The formation energy is relative to hcp Y (ferromagnetic in r²SCAN, unlike the real metal; the moments lower that metal by about 40 meV per Y atom), ferromagnetic fcc Co (lower in r²SCAN than its usual form) and black P (measured enthalpies usually start from red P or else from white P, which lies higher).", "Our list of phases has no other structure of this formula, so none was compared.", "r²SCAN puts the magnetic metals Cr, Fe and Co too low in energy beside many of their compounds, so one that has been made can seem unstable, most of all where that element is among its competing phases. In our tests, the formation energies of CoSb, Co₂P, Zr₂Co, HfCo₂, FeGe, FeSi and Cr₃Si lay about 0.1 to 0.2 eV per atom above measured ones, but those of Pt's alloys with Cr or Fe (CrPt₃, FePt, FePt₃ and Fe₃Pt) lay about as far below.", "r²SCAN can give a metal moments that are too large, or that the real one lacks, and can choose the wrong order."], "caution": "Some of these results are doubtful; see the notes after them.", "values": {"formation_energy_eV_per_atom": -1.05, "energy_above_hull_meV_per_atom": 52, "cohesive_energy_eV_per_atom": 5.05, "band_gap_eV": 0.0, "states_at_fermi_level_per_eV_per_atom": 0.37, "unenhanced_sommerfeld_coefficient_mJ_per_K2_per_mol_of_atoms": 0.88, "density_g_per_cm3": 5.94, "volume_Å3_per_atom": 14.87, "magnetic_order": "ferrimagnetic", "kind_of_order_is_decided_in_this_method": false, "net_moment_μB_per_formula_unit": 0.7, "dimensions_of_bonding": 3, "is_polar": false, "nearest_neighbours_Å": {"Co–P": 2.19, "Y–Co": 2.89}, "neighbours": {"Y": "6 Co (2 at 2.89 and 4 at 3.07 Å) and 9 P (4 at 2.93, 4 at 2.99 and 1 at 3.23 Å) [1 more P at 3.52 Å]", "Co1": "4 P at 2.22 Å, 4 Co at 2.71 Å and 4 Y at 3.07 Å [CoP₄ tetrahedron, angles 105 to 119°]", "Co2": "4 P at 2.22 Å, 4 Co at 2.71 Å and 4 Y at 3.07 Å [CoP₄ tetrahedron, angles 105 to 119°]", "Co3": "4 P at 2.19 Å and 4 Y at 2.89 Å [CoP₄ tetrahedron, angles 104 to 122°]", "P1": "2 Co at 2.19 Å, 1 P at 2.38 Å and 5 Y (4 at 2.93 and 1 at 3.23 Å)", "P2": "4 Co at 2.22 Å, 1 P at 2.38 Å and 4 Y at 2.99 Å"}, "shortest_distances_of_other_pairs_Å": {"Y–Y": 3.83}, "lowest_mixture_of_other_formulas": [{"formula": "YCo2P2", "space_group": "I4/mmm", "share_of_atoms": 0.556, "formation_energy_eV_per_atom": -1.033, "structure_is_by_analogy": true}, {"formula": "CoP", "space_group": "Pnma", "share_of_atoms": 0.222, "formation_energy_eV_per_atom": -0.505, "structure_is_from": "the Materials Project"}, {"formula": "YP", "space_group": "Fm-3m", "share_of_atoms": 0.222, "formation_energy_eV_per_atom": -1.872, "structure_is_from": "the Materials Project"}], "energy_above_that_mixture_meV_per_atom": 52}, "structure": {"cell": {"a": 3.83, "c": 9.125}, "sites": [["Y", "2g", 0, 0.5, 0.2624], ["Co", "1a", 0, 0, 0], ["Co", "1b", 0.5, 0.5, 0], ["Co", "1c", 0.5, 0.5, 0.5], ["P", "2g", 0, 0.5, 0.6159], ["P", "2g", 0, 0.5, 0.8762]], "relaxed_in": "r²SCAN", "before_relaxation": {"source": "a calculated one, made by putting other elements into a structure from the Materials Project or the Crystallography Open Database and relaxing it with the learned potential PET-OMat", "space_group": "P-4m2", "cell": {"a": 3.815, "c": 9.238}, "sites": [["Y", "2g", 0, 0.5, 0.2618], ["Co", "1a", 0, 0, 0], ["Co", "1b", 0.5, 0.5, 0], ["Co", "1c", 0.5, 0.5, 0.5], ["P", "2g", 0, 0.5, 0.6169], ["P", "2g", 0, 0.5, 0.8733]]}}, "notes_on_the_results": {"notes": ["Through its 9 P, Y shares faces with 4 Y and 2 Co, edges with 8 Y and 4 Co, and corners with 12 Co. Through their 4 P, Co1 and Co2 each share edges with 4 Y and 4 Co, and corners with 8 Y and 4 Co (Co–P–Co 119°). Through its 4 P, Co3 shares faces with 4 Y, and corners with 8 Y and 4 Co (Co–P–Co 122°).", "The magnetic order is undecided, since the lowest states are too close to rank with confidence."]}, "run_times": {"relaxation_and_ground_state": ["r²SCAN single point (9 atoms, 72 k-points, spin-polarised): 90 s on 4 vCPUs (AMD EPYC).", "r²SCAN single point, 2 runs (18 atoms, 128 k-points, spin-polarised, light settings): 44 to 51 s each on 16 vCPUs (AMD EPYC).", "r²SCAN relaxation, 2 runs (spin-polarised): 14 s (9 atoms, 294 k-points, 6 steps) and 21 s (18 atoms, 144 k-points, 5 steps) on 16 vCPUs (AMD EPYC).", "r²SCAN single point, 6 runs (9 atoms): from 11 s (256 k-points, light settings) to 36 s (648 k-points, spin-polarised) on 4 vCPUs (AMD EPYC), summing to 2.1 min.", "r²SCAN single point, 8 runs (18 atoms, spin-polarised): from 23 s to 36 s (both of those: 128 k-points, light settings) on 16 vCPUs (AMD EPYC), summing to 4.1 min.", "r²SCAN single point with band energies (9 atoms, 648 k-points, bands at 160 k-points, spin-polarised): 21 s on 16 vCPUs (AMD EPYC).", "Together these used 2.0 vCPU-hours."]}}